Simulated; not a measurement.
{"formula": "Na2PdCl6", "space_group": "P2_1/c", "property": "relaxed structure and formation energy", "method": {"name": "r²SCAN", "program": "dft", "known_error": "On oxides and halides in our tests, it missed measured formation enthalpies by 0.07 eV per atom and volumes by 1% on average. Its competing phases and elements may have used any of our builds. Put on one zero, their energies agreed within 0.13 meV per atom in nine of ten, but about one magnetic run in fifty ended in another state."}, "notes": ["A learned potential took the relaxation's first steps, and DFT finished it. No distortion of lower symmetry was looked for, except any that an order of spins or orbitals brings, so the crystal may be unstable against one.", "The hull is built from a list of measured and predicted phases of these elements, in the same method. Most of those were relaxed by a learned potential and then loosely by DFT, which in a few left the potential's cell as it was.", "In our tests the cohesive energies of 22 transition metals missed by 0.4 eV per atom on average, and a compound carries its elements' errors in proportion.", "A label such as Cl1 counts that element's sites, in the structure's order.", "The formation energy is relative to bcc Na, fcc Pd (ferromagnetic in r²SCAN, unlike the real metal; the moments lower that metal by about 10 meV per Pd atom) and Cl₂ molecules.", "In our tests on compounds of Rh, Ir, Pd, Pt or Au with oxygen or a halogen, the gap in r²SCAN was typically 30 to 50% narrower than HSE06's, which may itself be too wide."], "structure": {"cell": {"a": 6.515, "b": 6.824, "c": 11.304, "beta": 124.05}, "sites": [["Na", "4e", 0.2872, 0.0885, 0.7593], ["Pd", "2a", 0, 0, 0], ["Cl", "4e", 0.13, 0.0202, 0.2383], ["Cl", "4e", 0.2277, 0.7119, 0.0497], ["Cl", "4e", 0.343, 0.1854, 0.0533]], "relaxed_in": "r²SCAN", "before_relaxation": {"source": "a calculated one from the Alexandria database", "space_group": "P2_1/c", "cell": {"a": 6.65, "b": 6.968, "c": 11.436, "beta": 123.87}, "sites": [["Na", "4e", 0.291, 0.0872, 0.7627], ["Pd", "2a", 0, 0, 0], ["Cl", "4e", 0.1213, 0.0268, 0.2358], ["Cl", "4e", 0.2319, 0.7186, 0.0548], ["Cl", "4e", 0.337, 0.1854, 0.0537]]}}, "values": {"formation_energy_eV_per_atom": -1.265, "energy_above_hull_meV_per_atom": 0, "cohesive_energy_eV_per_atom": 2.82, "band_gap_eV": 1.77, "gap_is_direct": false, "least_direct_gap_eV": 1.83, "density_g_per_cm3": 2.91, "volume_Å3_per_atom": 23.13, "magnetic_order": "none", "dimensions_of_bonding": 3, "is_polar": false, "nearest_neighbours_Å": {"Pd–Cl": 2.33, "Na–Cl": 2.82}, "neighbours": {"Na": "8 Cl at 2.82 to 3.32 Å [1 more Cl at 3.85 Å]", "Pd": "6 Cl at 2.33 Å [PdCl₆ octahedron]", "Cl1": "1 Pd at 2.33 Å and 2 Na at 2.82 and 2.83 Å", "Cl2": "1 Pd at 2.33 Å and 3 Na (1 at 2.98, 1 at 2.99 and 1 at 3.32 Å)", "Cl3": "1 Pd at 2.33 Å and 3 Na (1 at 2.84, 1 at 2.98 and 1 at 3.20 Å)"}, "shortest_distances_of_other_pairs_Å": {"Na–Pd": 3.72}, "lowest_mixture_of_other_formulas": [{"formula": "NaCl", "space_group": "Fm-3m", "share_of_atoms": 0.444, "formation_energy_eV_per_atom": -2.098, "structure_is_from": "the Materials Project"}, {"formula": "PdCl3", "space_group": "C2/c", "share_of_atoms": 0.444, "formation_energy_eV_per_atom": -0.596, "structure_is_by_analogy": true}, {"formula": "Cl2", "space_group": "Cmce", "share_of_atoms": 0.111, "formation_energy_eV_per_atom": -0.108, "structure_is_from": "the Materials Project"}], "energy_above_that_mixture_meV_per_atom": -55}, "notes_on_the_results": {"notes": ["Through its 8 Cl, Na shares a face with 1 Pd, edges with 4 Na and 2 Pd, and corners with 6 Na and 1 Pd. Through its 6 Cl, Pd shares faces with 2 Na, edges with 4 Na, and corners with 2 Na.", "Another structure of this formula, one built by analogy with a form of K₂PdCl₆, in space group Fm-3m, lies 68 meV per atom above the crystal.", "The relaxed crystal is itself among the listed phases, one from Alexandria.", "No moments survive from a start with parallel spins.", "The band gap is indirect, from the zone-boundary point k = (0.5, 0, 0) to the zone-boundary point k = (0.5, 0.5, −0.5). The least direct gap lies at Γ. Here k is in the reciprocal axes of the conventional cell."]}, "run_times": {"relaxation_and_ground_state": ["The learned potential PET-MAD, first guess at the structure, which DFT may not use (18 atoms): 12 s on 4 vCPUs (Intel Xeon).", "r²SCAN single point (18 atoms, 24 k-points, spin-polarised): 32 s on 4 vCPUs (Intel Xeon).", "r²SCAN single point (18 atoms, 96 k-points): 12 s on 16 vCPUs (Intel Xeon).", "r²SCAN relaxation (18 atoms, 24 k-points, 5 steps): 10 s on 16 vCPUs (Intel Xeon).", "r²SCAN single point with band energies, 2 runs (18 atoms, 24 k-points): 12 s (bands at 38 k-points) and 14 s (bands at 81 k-points) on 16 vCPUs (Intel Xeon).", "Together these used 16 vCPU-minutes."]}}